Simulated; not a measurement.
{"formula": "TaCuSn2", "space_group": "P4/nmm", "property": "relaxed structure and formation energy", "method": {"name": "r²SCAN", "program": "dft", "known_error": "On alloys and other crystals with few anions or none in our tests, it missed measured formation enthalpies by 0.05 eV per atom and volumes by 1.5% on average. Its competing phases and elements may have used any of our builds. Put on one zero, their energies agreed within 0.13 meV per atom in nine of ten, but about one magnetic run in fifty ended in another state."}, "notes": ["A learned potential took the relaxation's first steps, and DFT finished it. No distortion of lower symmetry was looked for, except any that an order of spins or orbitals brings, so the crystal may be unstable against one.", "The values with spin–orbit coupling rest on a further run, with no atom moved. All the others leave it out.", "The hull is built from a list of measured and predicted phases of these elements, in the same method. Most of those were relaxed by a learned potential and then loosely by DFT, which in a few left the potential's cell as it was.", "In our tests the cohesive energies of 22 transition metals missed by 0.4 eV per atom on average, and a compound carries its elements' errors in proportion.", "The states at the Fermi level are averaged over about 0.1 eV.", "A label such as Sn1 counts that element's sites, in the structure's order.", "The formation energy is relative to bcc Ta, fcc Cu and grey Sn.", "Our list of phases has no other structure of this formula, so none was compared.", "r²SCAN puts grey tin, the reference for Sn, about 0.1 eV per atom too far below white tin, the metal (against the real difference in Mehl et al., arXiv:2010.07168). So a metal's formation energy can be about 0.1 eV too high for each Sn atom, as our fit to measured intermetallics also finds, with a wide scatter. That changes its energy above the hull only where elemental Sn is a competing phase."], "values": {"formation_energy_eV_per_atom": 0.16, "energy_above_hull_meV_per_atom": 188, "cohesive_energy_eV_per_atom": 4.43, "band_gap_eV": 0.0, "states_at_fermi_level_per_eV_per_atom": 0.29, "unenhanced_sommerfeld_coefficient_mJ_per_K2_per_mol_of_atoms": 0.68, "density_g_per_cm3": 10.78, "volume_Å3_per_atom": 18.55, "magnetic_order": "none", "formation_energy_with_spin_orbit_eV_per_atom": 0.161, "band_gap_with_spin_orbit_eV": 0.0, "states_at_fermi_level_with_spin_orbit_per_eV_per_atom": 0.26, "dimensions_of_bonding": 3, "is_polar": false, "nearest_neighbours_Å": {"Cu–Sn": 2.6, "Sn–Sn": 2.87, "Ta–Sn": 2.95}, "neighbours": {"Ta": "8 Sn (4 at 2.95 and 4 at 2.97 Å) and 4 Cu at 3.10 Å [distorted cuboctahedron]", "Cu": "4 Sn at 2.60 Å, 4 Cu at 2.87 Å and 4 Ta at 3.10 Å [cuboctahedron]", "Sn1": "8 Sn (4 at 2.87 and 4 at 3.53 Å) and 4 Ta at 2.97 Å", "Sn2": "4 Cu at 2.60 Å, 4 Ta at 2.95 Å and 4 Sn at 3.53 Å"}, "lowest_mixture_of_other_formulas": [{"formula": "Sn", "share_of_atoms": 0.442}, {"formula": "Ta13Sn3", "space_group": "Pmmm", "share_of_atoms": 0.308, "formation_energy_eV_per_atom": -0.091, "structure_is_from": "our own calculations"}, {"formula": "Cu", "share_of_atoms": 0.25}], "energy_above_that_mixture_meV_per_atom": 188}, "structure": {"origin_choice": 2, "cell": {"a": 4.054, "c": 9.03}, "sites": [["Ta", "2c", 0.25, 0.25, 0.2595], ["Cu", "2a", 0.75, 0.25, 0], ["Sn", "2b", 0.75, 0.25, 0.5], ["Sn", "2c", 0.25, 0.25, 0.8198]], "relaxed_in": "r²SCAN", "before_relaxation": {"source": "a guess, made by putting other elements into a known structure and scaling its cell", "space_group": "P4/nmm", "origin_choice": 2, "cell": {"a": 3.955, "c": 9.575}, "sites": [["Ta", "2c", 0.25, 0.25, 0.2719], ["Cu", "2a", 0.75, 0.25, 0], ["Sn", "2b", 0.75, 0.25, 0.5], ["Sn", "2c", 0.25, 0.25, 0.8135]]}}, "notes_on_the_results": {"notes": ["No lower state came from starting with parallel spins.", "It has no gap, as the valence and conduction bands overlap, by at least 0.46 eV.", "With spin–orbit coupling it has no gap, as the valence and conduction bands overlap by at least 0.32 eV. Without it there is none, as they overlap by at least 0.46 eV. The two overlaps come from different k-points, so a change in them needn't all be the coupling's."]}, "run_times": {"relaxation_and_ground_state": ["The learned potential PET-MAD, first guess at the structure, which DFT may not use (8 atoms): 12 s on 4 vCPUs (AMD EPYC).", "r²SCAN single point, 5 runs (8 atoms): from 7 s (216 k-points, light settings) to 14 s (576 k-points) on 4 vCPUs (AMD EPYC), summing to 54 s.", "r²SCAN relaxation (8 atoms, 256 k-points, 5 steps): 19 s on 4 vCPUs (AMD EPYC).", "r²SCAN single point with band energies, 3 runs (8 atoms, 294 k-points): from 10 s (bands at 7 k-points) to 18 s (bands at 148 k-points) on 4 vCPUs (AMD EPYC), summing to 39 s.", "r²SCAN single point with band energies (8 atoms, 294 k-points, bands at 457 k-points): 7 s on 16 vCPUs (AMD EPYC).", "r²SCAN single point with density of states (8 atoms, 128 k-points, 1,024-point k-mesh for the density of states): 15 s on 4 vCPUs (AMD EPYC).", "r²SCAN+SOC single point with density of states (8 atoms, 128 k-points, 1,024-point k-mesh for the density of states): 17 s on 16 vCPUs (AMD EPYC).", "r²SCAN+SOC single point with band energies (8 atoms, 128 k-points, bands at 12 k-points): 23 s on 4 vCPUs (AMD EPYC).", "Together these used 17 vCPU-minutes."]}}